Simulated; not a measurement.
{"formula": "LiOsO3", "space_group": "R-3c", "property": "magnetic ordering temperature, exchange couplings and magnons", "method": {"name": "r²SCAN linear response, with a classical Monte Carlo", "program": "The DFT code and UppASD 6.0.2", "known_error": "On insulators it came within a fifth of the measured ordering temperature for 10 of 16 in our first test, but within a quarter for only 3 of 11 in a second, where it gave 0.5 to 5 times the measured one."}, "notes": ["The spins are turned slightly, with all the electrons free to relax, and the energy is mapped on E = −Σ J e·e over pairs of unit vectors, so a positive J favours parallel spins.", "The magnons are from linear spin-wave theory without anisotropy.", "The response is on a k-mesh of 320 points, with 112 empty bands and a smearing of 0.05 eV.", "Moments on 4d and 5d elements, here Os, often shrink when they're turned far, which this model leaves out. Of the insulators on which we first tested this response against measurement, only one had such spins.", "The Curie–Weiss temperature is much rougher than an ordering temperature, and can have the wrong sign where couplings compete.", "A coupling's neighbours are the number of such pairs that an atom of its first site has, on average.", "With the same couplings, quantum spins S would have mean-field and Curie–Weiss temperatures (S + 1)/S times as large as these classical ones.", "The values leave out spin–orbit coupling.", "The remaining notes are on the crystal's structure and ground state.", "A real form can lie above another if it is made at high pressure or temperature. DFT can also misrank two forms, as r²SCAN puts rutile above anatase, and hcp Co above bcc.", "With spin–orbit coupling a gap in r²SCAN is usually too narrow, so it needn't be nearer the real one than the gap without.", "The magnetic orders were compared without spin–orbit coupling, which is strong on Os, and can change which is lowest.", "r²SCAN can choose the wrong magnetic order, or give one to a crystal that really has none."], "caution": "The crystal's structure or ground state is in some doubt; see the notes after the results.", "structure": {"cell": {"a": 5.1, "c": 13.145}, "sites": [["Li", "6a", 0, 0, 0.25], ["Os", "6b", 0, 0, 0], ["O", "18e", 0.3744, 0, 0.25]], "relaxed_in": "r²SCAN", "starting_structure": "a calculated one from the Materials Project"}, "values": {"neel_temperature_K": 677, "mean_field_temperature_K": 883, "curie_weiss_temperature_K": -798, "model_keeps_the_order": true, "magnon_bandwidth_meV": 270, "fastest_magnon_speed_km_per_s": 84, "mean_spins_with_what_they_induce_μB": {"Os": 2.03}, "chief_couplings": [{"pair": "Os–Os", "distance_Å": 3.67, "neighbours": 6, "spins": "opposed", "J_meV": -36.5}, {"pair": "Os–Os", "distance_Å": 5.1, "neighbours": 6, "spins": "parallel", "J_meV": -2.2}, {"pair": "Os–Os", "distance_Å": 5.28, "neighbours": 6, "spins": "parallel", "J_meV": -3.2}, {"pair": "Os–Os", "distance_Å": 7.34, "neighbours": 6, "spins": "parallel", "J_meV": 7.3}]}, "ground_state": {"method": "r²SCAN", "program": "dft", "energy_above_hull_meV_per_atom": 7, "magnetic_order": "antiferromagnetic"}, "notes_on_the_results": {"notes": ["In this calculation it is an insulator.", "All of one atom's couplings add up to: Os +228 meV. In such a sum each counts as positive where it favours this order. The model fades them out between 7 and 14 Å, and each sum is of the faded ones, though the chief couplings are given whole. In the model, parallel spins lie 217 meV per spin above this order, with the structure held.", "In the model this order is stable against every small turn, so no spiral, canting or other order lies lower.", "The remaining notes are on the crystal's structure and ground state.", "The crystal lies 7 meV per atom above another structure of this formula, one from the Materials Project in space group R3c.", "Without a U, the gap in r²SCAN of a compound with moments on an open d shell can be several times too narrow."]}, "run_times": {"this_property": ["r²SCAN single point (10 atoms, 162 k-points, spin-polarised, light settings): 7 s on 4 vCPUs (AMD EPYC).", "r²SCAN single point with exchange couplings (10 atoms, 320 k-points, spin-polarised): 1.7 min on 16 vCPUs (AMD EPYC).", "UppASD, classical Heisenberg Monte Carlo temperature scan with the model's ground state and spin waves (2 spins and 238 couplings per cell, supercells of some thousands of spins): 32 s on 16 vCPUs (AMD EPYC).", "Together these used 36 vCPU-minutes."]}}